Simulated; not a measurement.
{"formula": "La2Au3Zn4Al", "space_group": "P-4m2", "property": "optical response and colour of a metal", "method": {"name": "r²SCAN", "program": "dft", "known_error": "In our tests on 21 metals, its reflectance near 633 nm missed the measured one by 4 percentage points in the median, but by 19 to 28 in copper, TiN and AuAl₂, and in an earlier test by 38 in VN."}, "notes": ["The spectrum is that of independent particles, without local fields or spin–orbit coupling. The free electrons' damping isn't calculated, but taken as 0.1 eV. The transitions between bands are smeared by 0.1 eV, and their lifetimes, which would smooth peaks and dips, are left out.", "A reflectance is a flat surface's at normal incidence, and the colour is that of its mirror reflection in daylight. They and ε are means over polarisations. The film is free-standing and has that mean ε, and the sunlight is AM1.5G. The sphere is far smaller than the wavelength, and a value for a range is a mean over photon energy.", "r²SCAN puts the filled d bands of Au too high, so any transitions from them begin too low, in a true metal by some tenths of an eV. r²SCAN misplaces the f levels of La, so the transitions from or to them are unreliable.", "The lowest plasmon is taken as the first energy at which ε₁ rises through zero with an ε₂ under 2, or under 5 if that zero is sharp. The strongest peak of energy loss can lie far higher. Over 8 eV ε₁ often grazes zero, so the plasmon can be many eV wide, and another zero could have counted. Its energy hasn't been tested against measurement."], "values": {"unscreened_plasma_energy_of_free_electrons_eV": 4.78, "least_unscreened_plasma_energy_over_polarisations_eV": 3.37, "polarisation_of_plasmon_and_onset": "across c", "lowest_plasmon_eV": 12.19, "interband_onset_eV": null, "reflectance_percent": {"450 nm": 49, "550 nm": 55, "633 nm": 61, "650 nm": 62}, "permittivity_at_633_nm": {"ε1": -7.1, "ε2": 13}, "interband_ε2": {"0.5 eV": 86, "0.75 eV": 52, "1 eV": 31, "1.25 eV": 21, "1.5 eV": 19, "2 eV": 12, "3 eV": 8.8, "5 eV": 8.3}, "plasmonic_quality_−ε1/ε2_at_633_nm": 0.57, "colour_CIELAB": {"L*": 80, "a*": 1, "b*": 7, "C*": 7}, "sunlight_absorbed_by_an_opaque_piece_percent": 34, "daylight_through_a_10_nm_film_percent": 34, "width_of_hyperbolic_range_eV": 0.0, "absorption_of_a_small_sphere_in_water_um2_per_um3": {"400 to 700 nm": 24, "700 to 1350 nm": 5.0}, "mean_interband_ε2_from_800_to_2500_nm": 38}, "structure": {"cell": {"a": 4.269, "c": 11.213}, "sites": [["La", "2g", 0, 0.5, 0.2494], ["Au", "1a", 0, 0, 0], ["Au", "2g", 0, 0.5, 0.6367], ["Zn", "1c", 0.5, 0.5, 0.5], ["Zn", "1d", 0, 0, 0.5], ["Zn", "2g", 0, 0.5, 0.8675], ["Al", "1b", 0.5, 0.5, 0]], "relaxed_in": "r²SCAN", "starting_structure": "a calculated one from the Alexandria database"}, "ground_state": {"method": "r²SCAN", "program": "dft", "energy_above_hull_meV_per_atom": 35, "magnetic_order": "none"}, "notes_on_the_results": {"notes": ["The free electrons' plasma energy is 4.78 eV (5.4 across c and 3.4 along c). The plasmon is given for light polarised across c, where the crystal conducts best. That polarisation's ε₁ first rises through zero at 3.70 eV, but with an ε₂ of 7.5 that is too damped to count as a plasmon. The lowest zero that is sharp, or has little loss, is the plasmon at 12.19 eV.", "For light polarised across c, the ε₂ of the transitions between bands is already over 1 at 0.3 eV, the lowest energy that is looked at, so no onset is given. A clear window, in which it stays under 1 just above the plasmon, is looked for only where the plasmon lies under 5 eV.", "At 633 nm, depending on the polarisation, it reflects 63% across c and 57% along c, a contrast of 6 points.", "The absorption of a small sphere of it in water has no strong, clear peak between 0.5 and 5 eV, but rises to 62 μm² per μm³ by 5 eV. The sphere's plasmon needs ε₁ near −3.5 and a small ε₂.", "From 3.30 eV to 3.69 eV, ε₁ is negative for one polarisation and positive for another, and that is the widest of several such stretches. But to count as hyperbolic it has to be larger in size than ε₂ in both, and no such range is 0.05 eV wide. Within that stretch it comes nearest at 3.58 eV, where ε is −0.82 + 7.2i across c and 0.89 + 8.1i along c."]}, "run_times": {"this_property": ["r²SCAN single point with independent-particle optics (10 atoms, 294 k-points, 147-point k-mesh for the optics, 152 bands, k·p interpolation between the k-points): 94 s on 4 vCPUs (AMD EPYC)."]}}